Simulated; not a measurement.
{"formula": "C3H7NO", "space_group": "P-1", "property": "orbital make-up of the electronic states", "method": {"name": "r²SCAN+rVV10, with Löwdin's projections of the states", "program": "our DFT code", "known_error": "In our tests on 61 crystals, our DFT code and VASP agreed within 0.05 eV on a centre and 1 point on a share nine times in ten, but another choice of orbitals often changes a share by 10 to 60% of itself, and typically moves a centre by 0.1 eV, or by 0.3 for an early metal's d and 0.7 for a metal's p."}, "notes": ["Our DFT code projects the states on free atoms' orbitals, made orthogonal by Löwdin's method, and our own script averages over energy, so counts and shares are approximate.", "A shell's centre is the mean energy of the middle 80% of its filled states, over all its element's atoms, and its marks are the means around their 10% and 90% points. Its count includes its share of the bonds, so a formally empty shell has one too.", "What a shell has below the lowest energy that is counted, as in the 2s bands of N, O and F, is left out, so its count can be short.", "Energies are from the valence-band top, and states are counted down to −12 eV. A shell may have gaps between its marks, so its centre is a mean and needn't be a level. Weight in a distant band can pull a mark far out, and the centre too.", "The shares of the highest filled and the lowest empty state are means over any states that are degenerate with them. Those within 0.3 eV can differ, since a flatter band nearby can outweigh that state.", "The rest of the states lies in shells that aren't named, such as most elements' outer s, or in no orbital, as between the atoms.", "The remaining notes are on the crystal's structure and ground state.", "In a crystal of molecules, the gap in r²SCAN+rVV10 was typically 35 to 45% narrower than by G₀W₀ in our tests."], "values": {"filled_shells": {"C 2p": {"electrons_per_atom": 2.8, "centre_eV": -5.21, "lower_mark_eV": -8.0, "upper_mark_eV": -3.7}, "H 1s": {"electrons_per_atom": 0.7, "centre_eV": -5.16, "lower_mark_eV": -8.5, "upper_mark_eV": -2.1}, "O 2p": {"electrons_per_atom": 4.7, "centre_eV": -2.81, "lower_mark_eV": -6.5, "upper_mark_eV": -0.5}, "N 2p": {"electrons_per_atom": 2.9, "centre_eV": -4.23, "lower_mark_eV": -7.7, "upper_mark_eV": -0.4}}, "shares_within_0.3_eV_of_the_valence_band_top_percent": {"N 2p": 42, "O 2p": 37, "H 1s": 12, "C 2p": 7, "the rest": 2}, "shares_within_0.3_eV_of_the_conduction_band_bottom_percent": {"C 2p": 49, "O 2p": 19, "N 2p": 12, "H 1s": 9, "the rest": 11}, "shares_of_the_highest_filled_state_percent": {"N 2p": 44, "O 2p": 36, "H 1s": 12, "C 2p": 6, "the rest": 1}, "shares_of_the_lowest_empty_state_percent": {"C 2p": 46, "O 2p": 18, "H 1s": 11, "N 2p": 10, "the rest": 14}}, "structure": {"cell": {"a": 5.857, "b": 6.726, "c": 10.213, "alpha": 76.77, "beta": 87.73, "gamma": 75.94}, "sites": [["C", "2i", 0.1245, 0.2665, 0.3593], ["C", "2i", 0.1504, 0.1656, 0.6045], ["C", "2i", 0.2352, 0.6823, 0.5127], ["C", "2i", 0.2927, 0.8323, 0.9189], ["C", "2i", 0.3173, 0.3273, 0.9785], ["C", "2i", 0.3544, 0.7808, 0.1637], ["H", "2i", -0.001, 0.3368, 0.2741], ["H", "2i", 0.0742, 0.0433, 0.6663], ["H", "2i", 0.1419, 0.2869, 0.6613], ["H", "2i", 0.1466, 0.7552, 0.9367], ["H", "2i", 0.2003, 0.7141, 0.18], ["H", "2i", 0.2225, 1.0025, 0.9026], ["H", "2i", 0.2708, 0.3419, 0.0821], ["H", "2i", 0.284, 0.5545, 0.4596], ["H", "2i", 0.3061, 0.8139, 0.4591], ["H", "2i", 0.3014, 0.947, 0.168], ["H", "2i", 0.3131, 0.6294, 0.6136], ["H", "2i", 0.3327, 0.0965, 0.5843], ["H", "2i", 0.3879, 0.7968, 0.8298], ["H", "2i", 0.4874, 0.6987, 0.2415], ["O", "2i", 0.1695, 0.3844, 0.8862], ["O", "2i", 0.3384, 0.2118, 0.3432], ["N", "2i", 0.0183, 0.2514, 0.479], ["N", "2i", 0.4528, 0.7573, 0.0342]], "relaxed_in": "r²SCAN+rVV10", "starting_structure": "a measured one from the Crystallography Open Database"}, "ground_state": {"method": "r²SCAN+rVV10", "program": "our DFT code", "energy_above_hull_meV_per_atom": 136, "magnetic_order": "none"}, "notes_on_the_results": {"notes": ["The remaining notes are on the crystal's structure and ground state.", "Its volume ends 7% smaller than in the measured structure from which it began. The calculation leaves out thermal and zero-point expansion."]}, "run_times": {"this_property": ["Our DFT code, r²SCAN+rVV10 single point with density of states (48 atoms, 60 k-points, 540-point k-mesh for the density of states): 78 s on 16 vCPUs (AMD EPYC)."]}}